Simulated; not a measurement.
{"formula": "MgTe", "space_group": "Fm-3m", "property": "band gap under pressure", "method": {"name": "r²SCAN+rVV10, from cells of slightly less and more volume with the shape and atoms relaxed, at 0 K", "program": "dft", "known_error": "In our tests of r²SCAN on nine mostly stiff crystals without moments, the gap's dE/d ln V was on average 1.0 eV from the measured one and its dE/dP 7 meV per GPa, though a soft crystal's error per GPa can be many times that."}, "notes": ["The slopes leave out spin–orbit coupling, which can change them.", "The remaining notes are on the crystal's structure and ground state.", "Without spin–orbit coupling, a narrow gap in r²SCAN+rVV10 of a compound of Sb, Te, Hg or Tl can be too wide as well as too narrow.", "With spin–orbit coupling a gap in r²SCAN+rVV10 is usually too narrow, so it needn't be nearer the real one than the gap without."], "caution": "Some of these results are doubtful; see the notes after them.", "structure": {"cell": {"a": 5.926}, "sites": [["Mg", "4a", 0, 0, 0], ["Te", "4b", 0.5, 0.5, 0.5]], "relaxed_in": "r²SCAN+rVV10", "starting_structure": "a calculated one from the Materials Project"}, "values": {"gap_slope_with_pressure_meV_per_GPa": 11.5, "gap_slope_with_log_volume_eV": -0.59, "least_direct_gap_slope_with_log_volume_eV": -3.37, "hydrostatic_bulk_modulus_GPa": 51.7}, "ground_state": {"method": "r²SCAN+rVV10", "program": "dft", "energy_above_hull_meV_per_atom": 36, "band_gap_eV": 0.98, "band_gap_with_spin_orbit_eV": 0.69, "magnetic_order": "none"}, "notes_on_the_results": {"notes": ["With 2% less and more volume (steps of 0.02 in ln V), and the shape and atoms relaxed, the pressure changes by +1.08 and −0.99 GPa, which is a bulk modulus of 51.7 GPa.", "The r²SCAN+rVV10 gap changes by +12 meV when squeezed and by −12 meV when stretched, so dE/d ln V is −0.59 eV and dE/dP is 11.5 meV per GPa.", "The least direct gap changes by +68 meV when squeezed and by −67 meV when stretched, so its dE/d ln V is −3.37 eV and its dE/dP is 65.2 meV per GPa.", "A slope of under 1 eV in the volume is within the method's error, so even its sign is unsure.", "The remaining notes are on the crystal's structure and ground state.", "The crystal lies 36 meV per atom above another structure of this formula, a measured one (COD 1538744) in space group P6_3mc."]}, "run_times": {"this_property": ["r²SCAN+rVV10 relaxation in a fixed cell, 3 runs (2 atoms, 9×9×9 k-mesh, 1 step): 5 to 6 s each on 4 vCPUs (AMD EPYC), summing to 17 s.", "r²SCAN+rVV10 single point with band energies, 3 runs (2 atoms, 6×6×6 k-mesh, bands at 33 k-points): 5 s each on 4 vCPUs (AMD EPYC), summing to 15 s.", "Together these used 2.1 vCPU-minutes."]}}